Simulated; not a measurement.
{"formula": "CoGaSe3", "space_group": "Pnma", "property": "orbital make-up of the electronic states", "method": {"name": "r²SCAN, with Löwdin's projections of the states", "program": "our DFT code", "known_error": "In our tests on 61 crystals, our DFT code and VASP agreed within 0.05 eV on a centre and 1 point on a share nine times in ten, but another choice of orbitals often changes a share by 10 to 60% of itself, and typically moves a centre by 0.1 eV, or by 0.3 for an early metal's d and 0.7 for a metal's p."}, "notes": ["Our DFT code projects the states on free atoms' orbitals, made orthogonal by Löwdin's method, and our own script averages over energy, so counts and shares are approximate.", "A shell's centre is the mean energy of the middle 80% of its filled states, over all its element's atoms, and its marks are the means around their 10% and 90% points. Its count includes its share of the bonds, so a formally empty shell has one too.", "Energies are from the valence-band top, and states are counted down to −12 eV, or −17 for Ga 4s, Ga 4p and Se 4p. A shell may have gaps between its marks, so its centre is a mean and needn't be a level. Weight in a distant band can pull a mark far out, and the centre too.", "The shares of the highest filled and the lowest empty state are means over any states that are degenerate with them. Those within 0.3 eV can differ, since a flatter band nearby can outweigh that state.", "The rest of the states lies in shells that aren't named, such as most elements' outer s, or in no orbital, as between the atoms. Most metals' empty p shells aren't projected on, so their neighbours' counts and shares take in part of that weight.", "These states are calculated without spin–orbit coupling, which would split Se 4p."], "structure": {"cell": {"a": 10.051, "b": 3.666, "c": 12.174}, "sites": [["Co", "4c", 0.0917, 0.25, 0.1047], ["Ga", "4c", 0.2599, 0.25, 0.7925], ["Se", "4c", 0.0629, 0.25, 0.9091], ["Se", "4c", 0.0885, 0.25, 0.3078], ["Se", "4c", 0.2459, 0.25, 0.597]], "relaxed_in": "r²SCAN", "starting_structure": "a calculated one from the Alexandria database"}, "values": {"filled_shells": {"Co 3d": {"electrons_per_atom": 7.7, "centre_eV": -1.4, "lower_mark_eV": -3.2, "upper_mark_eV": -0.5}, "Ga 4s": {"electrons_per_atom": 1.1, "centre_eV": -7.22, "lower_mark_eV": -13.7, "upper_mark_eV": -3.0}, "Ga 4p": {"electrons_per_atom": 1.7, "centre_eV": null, "lower_mark_eV": null, "upper_mark_eV": -1.6}, "Se 4p": {"electrons_per_atom": 4.4, "centre_eV": -2.87, "lower_mark_eV": -5.6, "upper_mark_eV": -0.6}}, "shares_within_0.3_eV_of_the_valence_band_top_percent": {"Se 4p": 68, "Co 3d": 28, "Ga 4p": 1, "the rest": 3}, "shares_within_0.3_eV_of_the_conduction_band_bottom_percent": {"Co 3d": 54, "Se 4p": 31, "Ga 4p": 4, "Ga 4s": 3, "the rest": 7}, "shares_of_the_highest_filled_state_percent": {"Se 4p": 92, "Ga 4p": 3, "Co 3d": 1, "the rest": 4}, "shares_of_the_lowest_empty_state_percent": {"Co 3d": 57, "Se 4p": 30, "Ga 4s": 4, "Ga 4p": 3, "the rest": 6}}, "ground_state": {"method": "r²SCAN", "program": "our DFT code", "energy_above_hull_meV_per_atom": 48, "magnetic_order": "none"}, "notes_on_the_results": {"notes": ["Part of Ga 4p lies far down, among the s bands, which pull its lower mark down to −13.4 eV, and can pull its centre too, which comes out at −6.17 eV, so neither is given as a value.", "The remaining notes are on the crystal's structure and ground state.", "At its size, the gap in r²SCAN is typically 20 to 40% too narrow, by our tests, and can be under half the real one."]}, "run_times": {"this_property": ["Our DFT code, r²SCAN single point with density of states (20 atoms, 63 k-points, 450-point k-mesh for the density of states): 56 s on 16 vCPUs (AMD EPYC)."]}}